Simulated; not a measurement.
{"formula": "Ca5AgSn4", "space_group": "P4/mmm", "property": "Bader charges", "method": {"name": "r²SCAN, with Bader's analysis of the density", "program": "our DFT code", "known_error": "In our tests on over 100 crystals, our DFT code's and VASP's mean charges of an element differed by 0.01 e in the median, and by about 0.3 e at most, in perchlorates, where our DFT code's match a calculation with all the electrons."}, "notes": ["A Bader charge is not an oxidation state: in a salt it's usually smaller, and in an alloy it also counts how the atoms share the space.", "Our own script averages the atoms' charges, and gives any maximum of the density on a bond between two like atoms of a non-metal or metalloid to those atoms.", "Electrons between the atoms, as in an electride, count as an atom's unless the density has a maximum there.", "The values leave out spin–orbit coupling."], "structure": {"cell": {"a": 3.557, "c": 21.55}, "sites": [["Ca", "1a", 0, 0, 0], ["Ca", "2g", 0, 0, 0.2075], ["Ca", "2g", 0, 0, 0.4103], ["Ag", "1d", 0.5, 0.5, 0.5], ["Sn", "2h", 0.5, 0.5, 0.1039], ["Sn", "2h", 0.5, 0.5, 0.3112]], "relaxed_in": "r²SCAN", "starting_structure": "a calculated one from the Alexandria database"}, "values": {"mean_charges_e": {"Ca": 1.32, "Ag": -1.24, "Sn": -1.35}, "mean_basin_volumes_Å3": {"Ca": 15.1, "Ag": 33.3, "Sn": 40.9}}, "ground_state": {"method": "r²SCAN", "program": "our DFT code", "energy_above_hull_meV_per_atom": 90, "magnetic_order": "none"}, "run_times": {"this_property": ["Our DFT code, r²SCAN single point with Bader charges (10 atoms, 392 k-points): 32 s on 4 vCPUs (AMD EPYC)."]}}